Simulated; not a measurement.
{"series": "Wet etching by peracetic acid, as an oxidant, with 3 further water molecules: MH₂ with two M′H₃ groups, one of which leaves", "what_changes": "the elements M and M′", "about": "These values are gathered from the members' own records, and the series may have further members that aren't given here. A pair of members is compared in the methods that have both. The methods disagree on it if two put it in opposite orders, each by more than any stated margin, and it's otherwise too close to tell if one is within that margin. Signs are counted likewise. A percentage is null where the mean size is within the margin. Agreement between methods doesn't show that they're right.", "quantities": [{"quantity": "the free-energy barrier at 25 °C, in kJ/mol, as the largest rise from the separate reactants, their complex or an intermediate", "methods_and_checks": ["Each cluster is a free molecule, whose name gives the bond that breaks after a dash, or as atoms 1 and 2 of its SMILES, and one step's rate isn't a film's etch rate. The functionals' values are def2-TZVPD single points by PySCF 2.15.1, in SMD water unless another continuum is named, on B3LYP-D4's structures, which a learned potential proposed, and with B3LYP-D4's vibrations. Any CCSD(T) is Psi4 1.11's DLPNO, with MP2's correction to the basis limit and ωB97M-V's solvation. The separate reactants are the cluster alone, and the etchant with its waters, each at 1 mol/L but for water, which is pure. Every method's barrier is along the path whose top is the lowest found by ωB97M-V, though it may start from a minimum beside that path, and every method's highest free energy is on that same path, which needn't be the lowest by the other methods. These calculations missed their check against measurements. ωB97M-V's barriers are 13 kJ/mol (17%) off on average for molecules in water, and order 49 of 53 clearly different pairs rightly, but its differences are about as far off as the measured ones are large. Against films' etch rates it's 27 kJ/mol (30%) off for Si, Ge and their compounds, and 44 (54%) too low for metals' oxides. It orders only 24 of 35 clear pairs of films rightly, and wrongly makes nitride faster than silica in dilute HF, and Ge slower than Si in H₂O₂.", "In our oxidations by peroxides, ωB97M-V is on average 14 kJ/mol (about 12% of the barrier) above CCSD(T) at 100 highest saddles whose O–O is over 1.7 Å, by up to 49, but on average level with it at 292 shorter ones. So a barrier with a long O–O is probably too high, and its choice between two mechanisms with unlike O–O lengths is unreliable.", "The products' complex is the lowest oxidised form that was found, which may lie further steps beyond the last saddle."], "members": [{"member": "SiH₂(GeH₃)–GeH₃", "note": "Oxidation in one step.", "ωB97M-V": 118.4, "PBE0-D3(BJ)": 104.9, "r²SCAN-D4": 76.8, "LC-ωPBE-D3(BJ)": 136.7, "ωB97M-V in C-PCM": 136.0}, {"member": "GeH₂(SiH₃)–SiH₃", "note": "Oxidation in one step.", "ωB97M-V": 112.9, "PBE0-D3(BJ)": 98.6, "r²SCAN-D4": 70.9, "LC-ωPBE-D3(BJ)": 129.2, "CCSD(T)": 114.5, "ωB97M-V in C-PCM": 125.3}, {"member": "GeH₂(GeH₃)–GeH₃", "note": "Oxidation in one step.", "ωB97M-V": 146.5, "PBE0-D3(BJ)": 124.6, "r²SCAN-D4": 87.1, "LC-ωPBE-D3(BJ)": 172.4, "ωB97M-V in C-PCM": 161.0}], "agreement": {"margin": 4.0, "all methods": {"on_each_member's_sign": {"agree": 3, "disagree": 0}, "on_each_pair's_order": {"agree": 3, "disagree": 0}}, "PBE0-D3(BJ) against ωB97M-V": {"on_each_member's_sign": {"agree": 3, "disagree": 0}, "on_each_pair's_order": {"agree": 3, "disagree": 0}, "mean_difference": -16.6, "mean_absolute_difference_as_percent_of_the_mean_size": 13.2, "mean_absolute_difference_in_changes_between_members_as_percent_of_their_mean_size": 25.0}, "r²SCAN-D4 against ωB97M-V": {"on_each_member's_sign": {"agree": 3, "disagree": 0}, "on_each_pair's_order": {"agree": 3, "disagree": 0}, "mean_difference": -47.7, "mean_absolute_difference_as_percent_of_the_mean_size": 37.9, "mean_absolute_difference_in_changes_between_members_as_percent_of_their_mean_size": 53.0}, "LC-ωPBE-D3(BJ) against ωB97M-V": {"on_each_member's_sign": {"agree": 3, "disagree": 0}, "on_each_pair's_order": {"agree": 3, "disagree": 0}, "mean_difference": 20.2, "mean_absolute_difference_as_percent_of_the_mean_size": 16.0, "mean_absolute_difference_in_changes_between_members_as_percent_of_their_mean_size": 28.6}, "ωB97M-V in C-PCM against ωB97M-V": {"on_each_member's_sign": {"agree": 3, "disagree": 0}, "on_each_pair's_order": {"agree": 3, "disagree": 0}, "mean_difference": 14.8, "mean_absolute_difference_as_percent_of_the_mean_size": 11.8, "mean_absolute_difference_in_changes_between_members_as_percent_of_their_mean_size": 15.5}}}, {"quantity": "the path's highest free energy above the separate reactants at 25 °C, in kJ/mol", "methods_and_checks": ["Each cluster is a free molecule, whose name gives the bond that breaks after a dash, or as atoms 1 and 2 of its SMILES, and one step's rate isn't a film's etch rate. The functionals' values are def2-TZVPD single points by PySCF 2.15.1, in SMD water unless another continuum is named, on B3LYP-D4's structures, which a learned potential proposed, and with B3LYP-D4's vibrations. Any CCSD(T) is Psi4 1.11's DLPNO, with MP2's correction to the basis limit and ωB97M-V's solvation. The separate reactants are the cluster alone, and the etchant with its waters, each at 1 mol/L but for water, which is pure. Every method's barrier is along the path whose top is the lowest found by ωB97M-V, though it may start from a minimum beside that path, and every method's highest free energy is on that same path, which needn't be the lowest by the other methods. These calculations missed their check against measurements. ωB97M-V's barriers are 13 kJ/mol (17%) off on average for molecules in water, and order 49 of 53 clearly different pairs rightly, but its differences are about as far off as the measured ones are large. Against films' etch rates it's 27 kJ/mol (30%) off for Si, Ge and their compounds, and 44 (54%) too low for metals' oxides. It orders only 24 of 35 clear pairs of films rightly, and wrongly makes nitride faster than silica in dilute HF, and Ge slower than Si in H₂O₂.", "In our oxidations by peroxides, ωB97M-V is on average 14 kJ/mol (about 12% of the barrier) above CCSD(T) at 100 highest saddles whose O–O is over 1.7 Å, by up to 49, but on average level with it at 292 shorter ones. So a barrier with a long O–O is probably too high, and its choice between two mechanisms with unlike O–O lengths is unreliable.", "The products' complex is the lowest oxidised form that was found, which may lie further steps beyond the last saddle."], "members": [{"member": "SiH₂(GeH₃)–GeH₃", "ωB97M-V": 118.4, "PBE0-D3(BJ)": 104.9, "r²SCAN-D4": 76.8, "LC-ωPBE-D3(BJ)": 136.7, "ωB97M-V in C-PCM": 136.0}, {"member": "GeH₂(SiH₃)–SiH₃", "ωB97M-V": 112.9, "PBE0-D3(BJ)": 98.6, "r²SCAN-D4": 70.9, "LC-ωPBE-D3(BJ)": 129.2, "CCSD(T)": 114.5, "ωB97M-V in C-PCM": 125.3}, {"member": "GeH₂(GeH₃)–GeH₃", "ωB97M-V": 146.5, "PBE0-D3(BJ)": 124.6, "r²SCAN-D4": 87.1, "LC-ωPBE-D3(BJ)": 172.4, "ωB97M-V in C-PCM": 161.0}], "agreement": {"margin": 4.0, "all methods": {"on_each_member's_sign": {"agree": 3, "disagree": 0}, "on_each_pair's_order": {"agree": 3, "disagree": 0}}, "PBE0-D3(BJ) against ωB97M-V": {"on_each_member's_sign": {"agree": 3, "disagree": 0}, "on_each_pair's_order": {"agree": 3, "disagree": 0}, "mean_difference": -16.6, "mean_absolute_difference_as_percent_of_the_mean_size": 13.2, "mean_absolute_difference_in_changes_between_members_as_percent_of_their_mean_size": 25.0}, "r²SCAN-D4 against ωB97M-V": {"on_each_member's_sign": {"agree": 3, "disagree": 0}, "on_each_pair's_order": {"agree": 3, "disagree": 0}, "mean_difference": -47.7, "mean_absolute_difference_as_percent_of_the_mean_size": 37.9, "mean_absolute_difference_in_changes_between_members_as_percent_of_their_mean_size": 53.0}, "LC-ωPBE-D3(BJ) against ωB97M-V": {"on_each_member's_sign": {"agree": 3, "disagree": 0}, "on_each_pair's_order": {"agree": 3, "disagree": 0}, "mean_difference": 20.2, "mean_absolute_difference_as_percent_of_the_mean_size": 16.0, "mean_absolute_difference_in_changes_between_members_as_percent_of_their_mean_size": 28.6}, "ωB97M-V in C-PCM against ωB97M-V": {"on_each_member's_sign": {"agree": 3, "disagree": 0}, "on_each_pair's_order": {"agree": 3, "disagree": 0}, "mean_difference": 14.8, "mean_absolute_difference_as_percent_of_the_mean_size": 11.8, "mean_absolute_difference_in_changes_between_members_as_percent_of_their_mean_size": 15.5}}}, {"quantity": "the free energy of the whole reaction with the neutral reagent, between separate molecules with no explicit water at 25 °C, in kJ/mol", "methods_and_checks": ["Each cluster is a free molecule, whose name gives the bond that breaks after a dash, or as atoms 1 and 2 of its SMILES, and one step's rate isn't a film's etch rate. The functionals' values are def2-TZVPD single points by PySCF 2.15.1, in SMD water unless another continuum is named, on B3LYP-D4's structures, which a learned potential proposed, and with B3LYP-D4's vibrations. Any CCSD(T) is Psi4 1.11's DLPNO, with MP2's correction to the basis limit and ωB97M-V's solvation. The separate reactants are the cluster alone, and the etchant with its waters, each at 1 mol/L but for water, which is pure.", "Against eight measured equilibria, ωB97M-V's net reactions are 28 kJ/mol (109%) too favourable for the four in which HF replaces a borate's OH, and 6 (47%) off on average for the rest."], "members": [{"member": "SiH₂(GeH₃)–GeH₃", "ωB97M-V": -421.6, "PBE0-D3(BJ)": -397.6, "r²SCAN-D4": -401.4, "LC-ωPBE-D3(BJ)": -416.1, "CCSD(T)": -425.1, "ωB97M-V in C-PCM": -416.8}, {"member": "GeH₂(SiH₃)–SiH₃", "ωB97M-V": -421.8, "PBE0-D3(BJ)": -398.1, "r²SCAN-D4": -401.6, "LC-ωPBE-D3(BJ)": -416.1, "CCSD(T)": -425.1, "ωB97M-V in C-PCM": -417.9}, {"member": "GeH₂(GeH₃)–GeH₃", "ωB97M-V": -344.9, "PBE0-D3(BJ)": -326.2, "r²SCAN-D4": -328.3, "LC-ωPBE-D3(BJ)": -344.0, "CCSD(T)": -348.1, "ωB97M-V in C-PCM": -336.4}], "agreement": {"margin": 4.0, "all methods": {"on_each_member's_sign": {"agree": 3, "disagree": 0}, "on_each_pair's_order": {"agree": 2, "disagree": 0, "too_close_to_tell": 1}}, "PBE0-D3(BJ) against ωB97M-V": {"on_each_member's_sign": {"agree": 3, "disagree": 0}, "on_each_pair's_order": {"agree": 2, "disagree": 0, "too_close_to_tell": 1}, "mean_difference": 22.1, "mean_absolute_difference_as_percent_of_the_mean_size": 5.6, "mean_absolute_difference_in_changes_between_members_as_percent_of_their_mean_size": 6.9}, "r²SCAN-D4 against ωB97M-V": {"on_each_member's_sign": {"agree": 3, "disagree": 0}, "on_each_pair's_order": {"agree": 2, "disagree": 0, "too_close_to_tell": 1}, "mean_difference": 19.0, "mean_absolute_difference_as_percent_of_the_mean_size": 4.8, "mean_absolute_difference_in_changes_between_members_as_percent_of_their_mean_size": 4.7}, "LC-ωPBE-D3(BJ) against ωB97M-V": {"on_each_member's_sign": {"agree": 3, "disagree": 0}, "on_each_pair's_order": {"agree": 2, "disagree": 0, "too_close_to_tell": 1}, "mean_difference": 4.03, "mean_absolute_difference_as_percent_of_the_mean_size": 1.0, "mean_absolute_difference_in_changes_between_members_as_percent_of_their_mean_size": 6.2}, "CCSD(T) against ωB97M-V": {"on_each_member's_sign": {"agree": 3, "disagree": 0}, "on_each_pair's_order": {"agree": 2, "disagree": 0, "too_close_to_tell": 1}, "mean_difference": -3.33, "mean_absolute_difference_as_percent_of_the_mean_size": 0.8, "mean_absolute_difference_in_changes_between_members_as_percent_of_their_mean_size": 0.4}, "ωB97M-V in C-PCM against ωB97M-V": {"on_each_member's_sign": {"agree": 3, "disagree": 0}, "on_each_pair's_order": {"agree": 2, "disagree": 0, "too_close_to_tell": 1}, "mean_difference": 5.73, "mean_absolute_difference_as_percent_of_the_mean_size": 1.4, "mean_absolute_difference_in_changes_between_members_as_percent_of_their_mean_size": 6.0}}}]}